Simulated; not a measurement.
{"formula": "Fr2NiI4", "space_group": "P2_1/m", "property": "magnetic ground state among collinear orders", "method": {"name": "r²SCAN+U+rVV10 (U = 2.4 eV on Ni)", "program": "dft", "known_error": "On oxides and halides with a U in our tests, it told rightly whether a magnet has a net moment or is an antiferromagnet in 158 of 184, missed measured ordered moments by 0.3 μB on average, and gave an order to 10 of 11 that really have none."}, "notes": ["The moments are spins alone, and a site's is that within a sphere whose radius is about 0.4 of its atom's shortest bond.", "A label such as I1 counts that element's sites, in the structure's order.", "The values with spin–orbit coupling rest on a further run, with no atom moved and the spins started along c. All the others leave it out.", "Nearly all the compounds of Fr from which the hull is built are copies of like elements' compounds, so a missing competing phase is likelier than usual.", "In our tests on five chlorides and bromides, the gap in r²SCAN with a U was up to 1.5 eV too narrow.", "With spin–orbit coupling a gap in r²SCAN+U+rVV10 is usually too narrow, so it needn't be nearer the real one than the gap without."], "caution": "Some of these results are doubtful; see the notes after them.", "structure": {"cell": {"a": 7.647, "b": 8.069, "c": 11.013, "beta": 108.7}, "sites": [["Fr", "2e", 0.1645, 0.25, 0.4616], ["Fr", "2e", 0.7244, 0.25, 0.905], ["Ni", "2e", 0.593, 0.25, 0.2833], ["I", "2e", 0.2532, 0.25, 0.1351], ["I", "2e", 0.6958, 0.25, 0.535], ["I", "4f", 0.2468, 0.4981, 0.7813]], "relaxed_in": "r²SCAN+U+rVV10 (U = 2.4 eV on Ni)", "starting_structure": "a guess, made by putting other elements into another crystal's structure, with its cell estimated from like compounds, by learned potentials and a fit to DFT's volumes"}, "values": {"magnetic_order": "antiferromagnetic", "kind_of_order_is_decided_in_this_method": true, "net_moment_μB_per_formula_unit": 0.0, "site_moments_μB": {"Ni": [1.59, -1.59], "I1": [0.04, -0.04], "I3": [0.05, -0.05]}, "with_spin_orbit": {"sizes_of_spin_moments_μB": {"Ni": 1.58}}, "without_it_on_the_same_k_points": {"sizes_of_spin_moments_μB": {"Ni": 1.59}}, "list_of_orders": [{"order": "the ground state's order (spins opposed in half of the Ni–Ni pairs at 6.74 Å, half at 7.19 Å and none at 7.65 Å)", "energy_meV_per_magnetic_atom": -6.4}, {"order": "spins opposed in half of the Ni–Ni pairs at 6.74 Å, half at 7.19 Å and all at 7.65 Å", "energy_meV_per_magnetic_atom": -6.1}, {"order": "spins opposed in none of the Ni–Ni pairs at 6.74 Å, all at 7.19 Å and none at 7.65 Å", "energy_meV_per_magnetic_atom": -0.4}, {"order": "spins opposed in none of the Ni–Ni pairs at 6.74 Å, all at 7.19 Å and all at 7.65 Å", "energy_meV_per_magnetic_atom": -0.4}, {"order": "spins opposed in all of the Ni–Ni pairs at 6.74 Å, all at 7.19 Å and all at 7.65 Å", "energy_meV_per_magnetic_atom": -0.3}, {"order": "parallel spins", "energy_meV_per_magnetic_atom": 0}]}, "ground_state": {"method": "r²SCAN+U+rVV10", "program": "dft", "energy_above_hull_meV_per_atom": 26}, "notes_on_the_results": {"notes": ["By their coarse meshes of k-points, the list's energies can be several meV off.", "Spins are opposed in half of the Ni–Ni pairs at 6.74 Å and in half at 7.18 Å. The spins form (010) layers 4.0 Å apart, two up and two down. With its spins parallel, the net moment is 2.00 μB per formula unit, which counts the spin outside the spheres too.", "This is the lowest state found from 11 collinear starts. The list's distances and energies, per Ni, are from rougher runs with fewer k-points, on the structure relaxed from parallel spins. With the two compared states relaxed and with the full k-points, this state lies 6.5 meV per Ni below parallel spins. The list leaves out further states, from −0.2 up.", "The electrons with a U may settle in several states, and this is the lowest that a search found in this cell.", "The ground state's band edges weren't searched for again with spin–orbit coupling, so its gap with that may be too wide."]}}